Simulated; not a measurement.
{"property": "core-level binding energies and their shifts (XPS)", "surface": "Si(100)-(2×1), with one Cl on each dimer atom", "species": "EtCOOH (propionic acid), after a reaction on the surface. 1 of its O is bonded to 1 Si of the surface; 1 of its C is bonded to 1 Si of the surface. It has gone into one of the slab's bonds. Within the slab 1 Si–Si bond opened.", "structure_from": "r²SCAN+rVV10 in our DFT code relaxed it, after a search with a learned potential. That search was for the whole adsorbate and met this product on the way, so other products may lie lower, and the barrier to it wasn't calculated. In that functional it lies at -0.35 eV from the clean slab and the free adsorbate.", "series": ["Core levels of the products of the adsorption of the carboxylic acids, RCOOH, on Si(100)-(2×1), with one Cl on each dimer atom, changing the group R", "Core levels of the products of the adsorption of ethyl compounds, EtX, on Si(100)-(2×1), with one Cl on each dimer atom, changing the head group X", "Core levels of the products of the adsorption of EtCOOH on Si(100), changing how the surface is ended"], "slab": "The slab was cut from the bulk crystal, with 7 atomic layers and an H-capped back. The lowest 2 layers and their H are held. Here its cell has 56 Si, 22 H, 8 Cl, 3 C and 2 O in all, on 1.18 nm², which makes 0.85 of the added species per nm².", "definition": "A binding energy is the energy that takes one electron out of that atom's core shell, with the other electrons relaxed and the nuclei held, as in the main line of an X-ray photoelectron spectrum (XPS). It counts from the clean face's vacuum level, with the substrate's own lines held where they are on the clean face, as spectra are aligned in practice. A measured spectrum counts from the sample's Fermi level, and so lies several eV lower, so it's the distances between the lines here, the substrate's included, that compare with one. A shift is this line less the other, so that a positive one is a higher binding energy. Its initial-state part is the change in the depth of the shell's Kohn–Sham level without a hole, and its final-state part is the rest, which is negative where the hole is better screened. Satellites, multiplets and vibrations are left out.", "method": "Plane-wave PAW DFT in VASP 6.6.1, in r²SCAN, HSE06 and PBEsol, all on that one structure, with a cutoff of 450 eV, real-space projectors, Gaussian smearing of 0.05 eV, a shifted 2×2 mesh, and the Coulomb kernel cut off across the vacuum. The PAW files are Si_GW, H, Cl_GW, C and O. Each energy is the difference of two self-consistent total energies, with and without the hole (ΔSCF). The hole is spherical and has no spin, and the rest of the core is frozen. The runs have no spin. The electron leaves the slab. Our own classical correction turns the thin slab, with a hole in every cell, into a thick solid with one hole. It treats the hole as a charge in a layered dielectric (after Komsa and Pasquarello, Phys. Rev. Lett. 110, 095505, 2013), whose permittivity is the slab's own answer to a field in r²SCAN. With a hole the bands' fillings are held, with few or no empty bands, so VASP's warnings of too few bands and of their order are expected. The energy is minimised until a step gains under 3 meV, or for at most 16 steps (twice, if those still gain over 30), in PBEsol from the ground state's orbitals, and then in each other functional from the last one's. That aims at the state which grows out of the ground state, though where the hole pulls an empty level down, electrons can drift into it. HSE06 took one point of that mesh, plus r²SCAN's change from there to the whole mesh. Charges are Bader's, from critic2, and count the hole's own. They're only a rough guide to a shift, since a hole makes its atom's basin swell, and the border between two atoms of one element moves easily. So a species' gain of Bader electrons overstates what the hole draws from the slab, most of all where its atom is bonded to the surface. A bond here is a distance within about 0.4 Å of the sum of two covalent radii.", "scale": "The calculation gives only differences, so each functional is made to match one measured line of each element, which no shift depends on: O 1s at 539.9 eV in H2O gas (as given by Ozaki et al., 2016); C 1s at 290.84 eV in CH4 gas (as given by Wang and Chong, 2025); Si 2p3/2 at 107.1 eV in SiH4 gas (our estimate from the 107.3 eV that Ozaki et al., 2016 give for Si 2p, which we take for the doublet's centre).", "known_errors": "Our lab check was on bare and ended faces of Si, Ge, diamond and SiC, small organic molecules on Si and Ge, and bare III–V faces. r²SCAN missed 31 measured shifts between two lines of one element in one sample by 0.12 eV on average, or 25% of their mean size (HSE06 by 0.12 eV and PBEsol by 0.14 eV), and by 0.6 at most, and had the right sign in 24 of the 25 of 0.2 eV or more. It missed 6 distances between lines of unlike elements by 0.17 eV on average, or 0.06% (HSE06 by 0.16 eV and PBEsol by 0.24 eV), and by 0.3 at most. In a change of those from one species or surface to another it missed by 0.23 eV, or 25% of the changes' mean size. That met our own marks. On the molecules by which we chose the PAW files, r²SCAN's shifts differed on average from those of all-electron PySCF, whose whole core relaxes, by 0.03 eV for O (2%; 8 molecules; 0.05 eV in the final-state part alone), 0.05 eV for C (1%; 10 molecules; 0.03 eV in the final-state part alone) and 0.18 eV for Si (7%; 6 molecules; 0.11 eV in the final-state part alone). In tests on a few insulators and semiconductors, a line moved by 0.03 eV on average and 0.16 at most with the holes twice as far apart, at the same coverage (21 holes, in PBEsol); by 0.03 eV on average and 0.10 at most with a thicker slab (9 holes, in PBEsol); by 0.01 eV on average and 0.08 at most with a finer k-mesh (15 holes, in PBEsol); by 0.03 eV on average and 0.13 at most with a cutoff of 600 eV and exact projectors (9 holes, in r²SCAN). No shift of a surface species from a free molecule was checked against measurements, and such a one also has the error of the face's vacuum level. The lines are for this coverage, and include the field of the species in the other cells. In three PBEsol tests outside metals, a quarter of the coverage moved a line by 0.14 to 0.37 eV, or 14 to 27% of the species' change to the vacuum level. A line also depends on its structure: bonds 0.02 Å shorter moved one molecule's Hf 4f by 0.22 eV.", "substrate": {"about": "Its own lines are of a hole on one atom near the clean slab's middle, which is only 6 Å under its outermost atoms, moved by their initial-state shifts to the mean of that element's atoms there.", "binding_energy_eV": {"Si 2p3/2": {"r²SCAN": 104.93, "HSE06": 105.07, "PBEsol": 105.01}}, "standard_deviation_of_those_atoms'_levels_in_r²SCAN_eV": {"Si": 0.14}, "electronic_permittivity_in_the_slab's_middle_in_r²SCAN": 11.4, "change_of_the_vacuum_level_from_the_clean_face's_in_r²SCAN_eV": -0.6}, "lines": [{"line": "O 1s", "atom": "O1", "which_is": "O in C3H6O2, bonded to C, and to Si of the surface", "atoms_like_it_with_itself": 1, "bond_lengths_ang": {"C": [1.43], "surface Si": [1.65]}, "height_over_the_clean_face's_outermost_heavy_atom_ang": -1.1, "binding_energy_eV": {"r²SCAN": 537.2, "HSE06": 537.2, "PBEsol": 537.22}, "shifts": [{"from": "free EtCOOH's O bonded to C", "eV": {"PBEsol": -0.91}, "initial-state_part_in_r²SCAN_eV": 1.83, "final-state_part_in_r²SCAN_eV": -2.69}], "in_r²SCAN": {"bader_charge_without_and_with_the_hole_e": [-1.39, -0.82], "species'_gain_of_bader_electrons_with_the_hole": 0.32, "correction_for_the_hole's_images_already_included_eV": 2.61}}, {"line": "C 1s", "atom": "C2", "which_is": "C in C3H6O2, bonded to 2 O and C, and to Si of the surface", "atoms_like_it_with_itself": 1, "bond_lengths_ang": {"O": [1.41, 1.43], "C": [1.52], "surface Si": [1.91]}, "height_over_the_clean_face's_outermost_heavy_atom_ang": -0.5, "binding_energy_eV": {"r²SCAN": 292.42, "HSE06": 292.57, "PBEsol": 292.41}, "shifts": [{"from": "free EtCOOH's C bonded to 2 O and C", "eV": {"r²SCAN": -2.55, "HSE06": -2.63, "PBEsol": -2.47}, "initial-state_part_in_r²SCAN_eV": 0.45, "final-state_part_in_r²SCAN_eV": -3.0}], "in_r²SCAN": {"bader_charge_without_and_with_the_hole_e": [0.39, -0.3], "species'_gain_of_bader_electrons_with_the_hole": 0.39, "correction_for_the_hole's_images_already_included_eV": 2.69}}, {"line": "O 1s", "atom": "O3", "which_is": "O in C3H6O2, bonded to H and C", "atoms_like_it_with_itself": 1, "bond_lengths_ang": {"H": [0.97], "C": [1.41]}, "height_over_the_clean_face's_outermost_heavy_atom_ang": -0.4, "binding_energy_eV": {"r²SCAN": 538.29, "HSE06": 538.3, "PBEsol": 538.25}, "shifts": [{"from": "free EtCOOH's O bonded to H and C", "eV": {"r²SCAN": -1.72, "HSE06": -1.72, "PBEsol": -1.76}, "initial-state_part_in_r²SCAN_eV": 0.58, "final-state_part_in_r²SCAN_eV": -2.3}], "in_r²SCAN": {"bader_charge_without_and_with_the_hole_e": [-1.22, -0.79], "species'_gain_of_bader_electrons_with_the_hole": 0.25, "correction_for_the_hole's_images_already_included_eV": 2.72}}, {"line": "C 1s", "atom": "C4", "which_is": "C in C3H6O2, bonded to 2 H and 2 C", "atoms_like_it_with_itself": 1, "bond_lengths_ang": {"H": [1.09, 1.09], "C": [1.52, 1.53]}, "height_over_the_clean_face's_outermost_heavy_atom_ang": 0.9, "binding_energy_eV": {"r²SCAN": 290.19, "HSE06": 290.24, "PBEsol": 290.19}, "shifts": [{"from": "free EtCOOH's C bonded to 2 H and 2 C", "eV": {"r²SCAN": -1.24, "HSE06": -1.23, "PBEsol": -1.27}, "initial-state_part_in_r²SCAN_eV": 0.56, "final-state_part_in_r²SCAN_eV": -1.8}], "in_r²SCAN": {"bader_charge_without_and_with_the_hole_e": [0.06, -1.11], "species'_gain_of_bader_electrons_with_the_hole": 0.22, "correction_for_the_hole's_images_already_included_eV": 2.95}}, {"line": "C 1s", "atom": "C5", "which_is": "C in C3H6O2, bonded to 3 H and C", "atoms_like_it_with_itself": 1, "bond_lengths_ang": {"H": [1.09, 1.09, 1.09], "C": [1.53]}, "height_over_the_clean_face's_outermost_heavy_atom_ang": 1.8, "binding_energy_eV": {"r²SCAN": 290.23, "HSE06": 290.25, "PBEsol": 290.2}, "shifts": [{"from": "free EtCOOH's C bonded to 3 H and C", "eV": {"r²SCAN": -0.71, "HSE06": -0.71, "PBEsol": -0.75}, "initial-state_part_in_r²SCAN_eV": 0.87, "final-state_part_in_r²SCAN_eV": -1.58}], "in_r²SCAN": {"bader_charge_without_and_with_the_hole_e": [-0.03, -1.11], "species'_gain_of_bader_electrons_with_the_hole": 0.17, "correction_for_the_hole's_images_already_included_eV": 3.16}}, {"line": "Si 2p3/2", "atom": "Si6", "which_is": "surface Si bonded to Cl and 2 Si, and to C of the species", "atoms_like_it_with_itself": 1, "bond_lengths_ang": {"Cl": [2.05], "Si": [2.32, 2.38], "species C": [1.91]}, "height_over_the_clean_face's_outermost_heavy_atom_ang": -1.8, "binding_energy_eV": {"r²SCAN": 105.87, "HSE06": 106.01, "PBEsol": 105.84}, "shifts": [{"from": "the substrate's own line", "eV": {"r²SCAN": 0.95, "HSE06": 0.94, "PBEsol": 0.84}, "initial-state_part_in_r²SCAN_eV": 0.53, "final-state_part_in_r²SCAN_eV": 0.42}], "in_r²SCAN": {"bader_charge_without_and_with_the_hole_e": [1.28, 0.18], "correction_for_the_hole's_images_already_included_eV": 2.52}}, {"line": "Si 2p3/2", "atom": "Si7", "which_is": "surface Si bonded to Cl and 2 Si, and to O of the species", "atoms_like_it_with_itself": 1, "bond_lengths_ang": {"Cl": [2.04], "Si": [2.32, 2.36], "species O": [1.65]}, "height_over_the_clean_face's_outermost_heavy_atom_ang": -1.9, "binding_energy_eV": {"r²SCAN": 106.43, "HSE06": 106.57, "PBEsol": 106.35}, "shifts": [{"from": "the substrate's own line", "eV": {"r²SCAN": 1.51, "HSE06": 1.5, "PBEsol": 1.34}, "initial-state_part_in_r²SCAN_eV": 0.94, "final-state_part_in_r²SCAN_eV": 0.57}], "in_r²SCAN": {"bader_charge_without_and_with_the_hole_e": [1.36, 0.63], "correction_for_the_hole's_images_already_included_eV": 2.51}}], "agreement_of_the_functionals": {"shifts_whose_sign_they_agree_on": 7, "shifts_whose_sign_they_disagree_on": 0, "their_mean_span": "0.09 eV, or 7% of the shifts' mean size"}, "clean_face's_top_atoms'_binding_energies_in_r²SCAN_eV": ["Si bonded to Cl and 3 Si, 1.9 Å deep: 105.80", "Si bonded to 4 Si, 3.2 Å deep: 104.85"], "structure": {"about": "In Å, with z along the outward normal. The atoms with lines are numbered, and the rest of the species and the slab's nearest atoms follow.", "cell_ang": [[10.872, 0.0, 0.0], [0.0, 10.872, 0.0], [0.0, 0.0, 24.0]], "atoms": ["O1 0.00 0.00 0.00", "C2 -0.09 1.29 0.63", "O3 1.20 1.85 0.73", "C4 -0.76 1.14 1.98", "C5 -0.02 0.19 2.92", "Si6 -1.05 2.25 -0.71", "Si7 1.34 -0.53 -0.79", "H -0.55 0.13 3.87", "H 0.05 -0.81 2.49", "H 1.00 0.53 3.15", "H -1.78 0.78 1.83", "H -0.83 2.14 2.42", "H 1.63 1.57 1.54", "Cl 2.59 -1.22 0.67", "Cl -1.92 3.77 0.36", "Si 0.30 3.50 -2.12", "Si 0.13 -2.01 -2.10", "Si 2.79 0.85 -2.05", "Si -2.47 0.80 -1.96", "Cl -3.94 -0.66 1.14", "Cl 4.29 2.12 1.10", "Cl -1.18 -3.26 1.12", "Si 3.73 2.64 -0.83", "Si 2.06 4.40 -0.83", "Cl 1.56 5.02 1.07", "Si -1.69 -2.81 -0.83"]}, "run_times": ["the ground state of a slab in VASP, in PBEsol and then r²SCAN, with its answer to a field (91 atoms): 553 s on 16 vCPUs (AMD EPYC).", "the ground state of a slab in VASP, in PBEsol and then r²SCAN and then HSE06 (91 atoms): 429 s on 16 vCPUs (Intel Xeon).", "a core hole of a slab in VASP, in PBEsol and then r²SCAN, 7 runs (91 atoms): 256 to 551 s each on 16 vCPUs (AMD EPYC).", "a core hole of a slab in VASP, in PBEsol and then r²SCAN and then HSE06, 7 runs (91 atoms): 339 to 586 s each on 16 vCPUs (AMD EPYC, Intel Xeon)."]}